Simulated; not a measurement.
{"formula": "InPTe4", "space_group": "P-42c", "property": "refractive index and optical absorption", "method": {"name": "r²SCAN+rVV10 by independent particles, moved to HSE06's gap, without excitons, local fields, phonons or spin–orbit coupling", "program": "dft", "known_error": "In our tests on 54 crystals with direct gaps over 1.2 eV, it missed the refractive index measured below the gap by 3% on average, while Abbe numbers were about a quarter too high, and absorption near the edge was often only half the measured."}, "notes": ["Local fields would lower the index and the absorption most for light polarised perpendicular to its chains. If p, d or f levels of Te form a band edge, spin–orbit coupling mixes them, which can brighten a weak or forbidden transition, though not one that parity forbids.", "The onsets share the error of HSE06's gap. In our tests on 150 semiconductors to which it gave 1 to 4 eV, HSE06 missed the measured gap by 0.3 eV on average, and was up to about 1 eV too narrow in ionic ones.", "The remaining notes are on the crystal's structure and ground state.", "Without spin–orbit coupling, a narrow gap in r²SCAN+rVV10 of a compound of Sb, Te, Hg or Tl can be too wide as well as too narrow."], "caution": "Some of these results are doubtful; see the notes after them.", "values": {"refractive_index_at_long_wavelengths": 3.05, "electronic_permittivity": 9.3, "refractive_index_at_589_nm": 3.92, "refractive_index_at_589_nm_by_polarisation": {"across c": 3.9, "along c": 3.98}, "birefringence_at_long_wavelengths": 0.12, "birefringence_at_589_nm": 0.075, "abbe_number": null, "onset_of_direct_absorption_at_1_per_μm_eV": 1.69, "onset_above_band_gap_eV": 0.66, "onset_of_direct_absorption_at_10_per_μm_eV": 2.06, "direct_absorption_at_589_nm_per_μm": 13, "efficiency_of_an_ideal_solar_cell_0.5_μm_thick_by_direct_absorption_percent": 17.8}, "structure": {"cell": {"a": 6.97, "c": 9.162}, "sites": [["In", "2a", 0, 0, 0.25], ["P", "2b", 0.5, 0, 0.25], ["Te", "8n", 0.1906, 0.2786, 0.5885]], "relaxed_in": "r²SCAN+rVV10", "starting_structure": "a guess, made by putting other elements into a structure that a learned potential had relaxed, and scaling its cell"}, "ground_state": {"method": "r²SCAN+rVV10", "program": "dft", "energy_above_hull_meV_per_atom": 132, "magnetic_order": "none"}, "notes_on_the_results": {"notes": ["Every transition is moved up by 0.41 eV, which makes the least direct gap 1.04 eV, as in HSE06. That is also its band gap, to within 0.02 eV.", "The transition across r²SCAN+rVV10's least direct gap, at Γ, is forbidden or nearly so: its Kane energy 2|p|²/m is under 0.01 eV. The first transition at that point whose mean Kane energy is 1 eV or more lies 1.68 eV higher.", "Direct absorption that is under 1 per μm, but can still matter in a thick piece, begins at the least direct gap of 1.04 eV.", "The polarisations' onsets lie close together: their spread, from where one reaches 1 per μm to where all do, is 0.04 eV.", "Up to 8 eV, the mean ε₂, smoothed by 0.1 eV, has peaks of 16 at 3.5 eV, 8.9 at 5.4 eV and 6.5 at 7.4 eV.", "Light of 589 nm lies above the direct gap, so the index there is the real part of a complex one, which we haven't tested and which can change fast with the wavelength. The mean index rises by 0.0782 from 656 to 486 nm, for an Abbe number of 37.3, which doesn't count, since the crystal absorbs at or near those wavelengths.", "Sunlight (AM1.5G) offers 46.6 mA/cm² above the band gap of 1.03 eV, of which a film 500 nm thick on a mirror, with no reflection at its front, absorbs 26.7. With only the radiative loss of a perfect absorber with that gap, a film's efficiency would be 17.8%.", "Spin–orbit coupling, which is left out, narrows the band gap by 0.05 eV, but hardly changes the least direct one.", "The remaining notes are on the crystal's structure and ground state.", "Another structure of this formula, one built by analogy with a form of InPS₄, in space group I-4, lies 15 meV per atom below the crystal."]}, "run_times": {"this_property": ["HSE06 single point with band energies (12 atoms, 32 k-points, bands at 2 k-points): 58 s on 16 vCPUs (AMD EPYC).", "r²SCAN+rVV10 single point with independent-particle optics, 2 runs (12 atoms, 72 k-points): 57 s (1 k-point for the optics, 21 empty bands) and 13 min (76 empty bands, k·p interpolation between the k-points) on 4 vCPUs (AMD EPYC).", "Together these used 73 vCPU-minutes."]}}